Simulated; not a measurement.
{"formula": "Cu3VS4", "space_group": "P-43m", "property": "relaxed structure and formation energy", "method": {"name": "r²SCAN", "program": "dft", "known_error": "On compounds other than oxides and halides in our tests, it missed measured formation enthalpies by 0.06 eV per atom and volumes by 1.6% on average. Its competing phases and elements may have used any of our builds. Put on one zero, their energies agreed within 0.13 meV per atom in nine of ten, but about one magnetic run in fifty ended in another state."}, "notes": ["A learned potential took the relaxation's first steps, and DFT finished it. No distortion of lower symmetry was looked for, except any that an order of spins or orbitals brings, so the crystal may be unstable against one.", "The hull is built from a list of measured and predicted phases of these elements, in the same method. Most of those were relaxed by a learned potential and then loosely by DFT, which in a few left the potential's cell as it was.", "In our tests the cohesive energies of 22 transition metals missed by 0.4 eV per atom on average, and a compound carries its elements' errors in proportion.", "The formation energy is relative to fcc Cu, bcc V and orthorhombic S₈.", "Our list of phases has no other structure of this formula, so none was compared.", "r²SCAN puts Cu's and Ag's filled d levels too high, so such a compound's gap is typically 0.6 to 1.1 eV too narrow, and can close."], "structure": {"cell": {"a": 5.375}, "sites": [["Cu", "3c", 0, 0.5, 0.5], ["V", "1b", 0.5, 0.5, 0.5], ["S", "4e", 0.2632, 0.2632, 0.2632]], "relaxed_in": "r²SCAN", "before_relaxation": {"source": "a measured one from the Crystallography Open Database", "space_group": "P-43m", "cell": {"a": 5.391}, "sites": [["Cu", "3c", 0, 0.5, 0.5], ["V", "1b", 0.5, 0.5, 0.5], ["S", "4e", 0.2628, 0.2628, 0.2628]]}}, "values": {"formation_energy_eV_per_atom": -0.718, "energy_above_hull_meV_per_atom": 0, "cohesive_energy_eV_per_atom": 4.24, "band_gap_eV": 1.19, "gap_is_direct": false, "least_direct_gap_eV": 1.53, "density_g_per_cm3": 3.95, "volume_Å3_per_atom": 19.41, "magnetic_order": "none", "dimensions_of_bonding": 3, "is_polar": false, "nearest_neighbours_Å": {"V–S": 2.2, "Cu–S": 2.29}, "neighbours": {"Cu": "4 S at 2.29 Å and 2 V at 2.69 Å [CuS₄ tetrahedron, angles 104 to 112°]", "V": "4 S at 2.20 Å and 6 Cu at 2.69 Å [VS₄ tetrahedron]", "S": "1 V at 2.20 Å and 3 Cu at 2.29 Å"}, "shortest_distances_of_other_pairs_Å": {"Cu–Cu": 3.8}, "lowest_mixture_of_other_formulas": [{"formula": "CuV2S4", "space_group": "F-43m", "share_of_atoms": 0.438, "formation_energy_eV_per_atom": -1.003, "structure_is_from": "the Materials Project"}, {"formula": "Cu3S2", "space_group": "P-42_1m", "share_of_atoms": 0.312, "formation_energy_eV_per_atom": -0.267, "structure_is_by_analogy": true}, {"formula": "CuS", "space_group": "R-3m", "share_of_atoms": 0.25, "formation_energy_eV_per_atom": -0.293, "structure_is_from": "our own calculations"}], "energy_above_that_mixture_meV_per_atom": -122}, "measured": ["Measured at an unlisted temperature: a = 5.391 Å (Trojer, American Mineralogist 51, 890, 1966; COD 9000142). The relaxed volume is 0.9% smaller. In the measured cell, the relaxed fractional coordinates put every atom within 0.01 Å of its measured place.", "The measured band gap is 1.3 eV, at an unstated temperature, by infrared absorption, taken here to be of the form with space group P-43m (quoted by Kehoe et al., Journal of Materials Chemistry C, 2015).", "The measured optical gap is 1.3 eV, at an unstated temperature, by infrared absorption, taken here to be of the form with space group P-43m (quoted by Kehoe et al., Journal of Materials Chemistry C, 2015).", "A measured gap includes the effects of vibrations and of spin–orbit coupling, which usually narrow it, and an optical one is lower again by the exciton's binding. Where the gap is indirect, a value that isn't said to be direct or indirect may be the lowest direct gap.", "Measured: band gap 1.55 eV (powder, optical spectroscopy).", "Measured: density 3.86 g/cm³ (sulvanite).", "Measured: density 4 g/cm³ (sulvanite, specific gravity).", "Measured: density 3.94 g/cm³ (sulvanite, calculated from cell, X-ray).", "Measured: volume 19.59 Å³/atom (diffraction)."], "notes_on_the_results": {"notes": ["Through its 4 S, Cu shares edges with 2 V, and corners with 8 Cu (Cu–S–Cu 112°). Through its 4 S, V shares edges with 6 Cu.", "The CuS in the mixture lies 8 meV per atom below a measured form, which is in space group P6_3/mmc (COD 9009723).", "The relaxed crystal is itself among the listed phases, one from the Materials Project, and the Materials Project or the COD lists a sample in its space group.", "No moments survive from a start with parallel spins.", "The band gap is indirect, from R to X. The least direct gap lies at a point near k = (0.5, 0.5, 0.16). Here k is in the reciprocal axes of the conventional cell."]}, "run_times": {"relaxation_and_ground_state": ["r²SCAN single point, 2 runs (8 atoms): 5 s (256 k-points) and 8 s (54 k-points, spin-polarised) on 4 vCPUs (AMD EPYC).", "r²SCAN relaxation (8 atoms, 54 k-points, 4 steps): 7 s on 4 vCPUs (AMD EPYC).", "r²SCAN single point with band energies, 3 runs (8 atoms, 54 k-points): from 5 s (bands at 7 k-points) to 8 s (bands at 27 k-points) on 4 vCPUs (AMD EPYC), summing to 20 s.", "Together these used 2.7 vCPU-minutes."]}}